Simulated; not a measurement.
{"formula": "Li2Mg2(SO4)3", "space_group": "Pbcn", "property": "point defect", "of": {"defect": "Cu on Mg's site"}, "method": {"name": "HSE06 supercell at one k-point, with the atoms held where r²SCAN left them after a search in PBEsol, and corrected for its size", "program": "VASP 6.6.1, with our DFT code for the band gap and the permittivities, and pydefect 0.10.1 for the correction", "known_error": "Only two deep acceptors' levels were checked, which were 0.06 and 0.13 eV deeper than measured; it binds localised holes less deeply than our study in r²SCAN, by up to 2 eV in the widest gaps."}, "notes": ["Charges from +1 to −3 were calculated, in a supercell of 76 atoms whose images lie 8.6 Å apart. There, at one mean-value k-point, away from Γ, VASP relaxed 20 defect structures with PBEsol, and then, with r²SCAN, the best at each charge that the defect held. A relaxation stops, often at its first step in the second functional, once it is predicted to gain under 4 meV more in the first or 8 meV in the second, and that gain is counted. One that runs out of steps may have up to 50 meV left. The size correction (after Kumagai and Oba) uses a static permittivity of 5.2 to 5.5 by axis.", "VASP then ran HSE06 on five of the defect's structures and on the perfect cell, with the atoms held. Those are the states that were stable in r²SCAN or might become so, with any other spin that lay lowest in PBEsol but that neither of the two could hold, and the hybrid hasn't tested any other charge. The valence-band top is the perfect cell's highest level, moved by r²SCAN's step from its k-point to the true top, and the gap of 7.8 eV is HSE06's by our DFT code.", "Where Cu has a partly filled d or f shell, its levels are less sure, since its structures and spins come from semilocal functionals, and a hybrid too can misplace such a shell.", "Each charge's spin was chosen at a k-point that splits degenerate levels, and in PBEsol unless another came close there, so a higher one may be the true one. Only the nearest neighbours are listed, so longer bonds may be left out.", "The remaining notes are on the crystal's structure and ground state.", "The gap in r²SCAN is typically 20 to 30% too narrow, by our tests."], "caution": "Some of these results are doubtful; see the notes after them.", "structure": {"cell": {"a": 12.143, "b": 8.56, "c": 8.707}, "sites": [["Li", "8d", 0.1808, 0.2146, 0.2233], ["Mg", "8d", 0.1106, 0.2542, 0.5417], ["S", "4c", 0, 0.4528, 0.25], ["S", "8d", 0.1484, 0.1049, 0.8953], ["O", "8d", 0.0353, 0.1483, 0.9305], ["O", "8d", 0.0629, 0.4535, 0.6412], ["O", "8d", 0.0786, 0.3491, 0.332], ["O", "8d", 0.16, 0.0672, 0.3925], ["O", "8d", 0.1819, 0.1671, 0.7432], ["O", "8d", 0.2226, 0.1697, 0.015]], "relaxed_in": "r²SCAN", "starting_structure": "a measured one from the Crystallography Open Database"}, "values": {"host_band_gap_eV": 7.77, "stable_charges": [1, 0, -1, -3], "transition_levels": [{"charges": "+1/0", "above_valence_band_eV": 0.0, "below_conduction_band_eV": 7.77}, {"charges": "0/-1", "above_valence_band_eV": 3.94, "below_conduction_band_eV": 3.83}, {"charges": "-1/-3", "above_valence_band_eV": 6.59, "below_conduction_band_eV": 1.18}]}, "ground_state": {"method": "r²SCAN", "program": "our DFT code", "energy_above_hull_meV_per_atom": 0, "magnetic_order": "none"}, "notes_on_the_results": {"notes": ["As the Fermi level rises through the gap, the defect's charge goes from +1 to 0, then −1, then −3. (+1/0) lies 0.00 eV above the valence-band top and 7.77 eV below the conduction-band bottom. (0/−1) lies 3.94 eV above the valence-band top and 3.83 eV below the conduction-band bottom. (−1/−3) lies 6.59 eV above the valence-band top and 1.18 eV below the conduction-band bottom. It takes more than one electron at once (negative U), and there the charge −2 lies 0.82 eV higher.", "Counting from the valence-band top, the study from r²SCAN's energies, in the same gap, has (+1/0) at 0.93 eV; (0/−1) at 3.89 eV; (−1/−2) unsettled at 6.23 eV; (−2/−3) at 6.52 eV. That study's energy at a charge of −2 isn't plain r²SCAN's, whose self-interaction tends to spread a carrier. The trapped hole's energy is taken from its orbital, as calculated in the same structure without that carrier.", "At a charge of −1, it has 3 O at 1.91 to 2.11 Å, where Mg had 6 O at 2.00 to 2.15 Å (of which 3 O are now 2.52 to 3.15 Å away), and lies 0.7 Å off the site. At a charge of 0, with one unpaired electron and 83% of the atoms' spin on one Cu, it has 5 O at 1.97 to 2.12 Å, where Mg had 6 O at 2.00 to 2.15 Å (of which 1 O is now 2.44 Å away). At a charge of −3, it has 3 O at 1.92 to 2.22 Å, where Mg had 6 O at 2.00 to 2.15 Å (of which 3 O are now 2.90 to 3.50 Å away), and lies 1.0 Å off the site, and one O atom has moved 1.3 Å off its site. At a charge of +1, with two unpaired electrons and 52% of the atoms' spin on one Cu, it has 6 O at 1.96 to 2.15 Å, where Mg had 6 O at 2.00 to 2.15 Å.", "At a charge of −3, HSE06 leaves a force of 0.8 eV/Å, net of any in the perfect cell, on an atom, so that state might gain up to some tenths of an eV by relaxing. With self-interaction taken out, the study in r²SCAN traps a hole 6.52 eV from the valence-band top, at a charge of −2. Methods can differ by half an eV or more on such a carrier, even on one structure.", "The level (+1/0) lies so near the valence-band top that the charge +1 may not be stable. In the study in r²SCAN, the last hole at a charge of +1 is bound hardly more deeply, if at all, than one that traps itself in the perfect crystal, which gains 1.05 eV with its self-interaction avoided. So it may belong or pass to the host, and that charge may not be stable. In the study in r²SCAN, the last electron at a charge of −3 is bound hardly more deeply, if at all, than one that traps itself in the perfect crystal, which gains 1.67 eV with its self-interaction avoided. So it may belong or pass to the host, and that charge may not be stable. HSE06 often makes so wide a gap too narrow, by a few tenths of an eV or, in the widest, by over 2 eV, so levels may lie further from one edge or both than is given, and one just inside the true gap may be missed."]}, "run_times": {"this_property": ["Our DFT code, r²SCAN single point (76 atoms, 18 k-points): 9 s on 16 vCPUs (AMD EPYC).", "Our DFT code, HSE06 single point (76 atoms, 8 k-points): 5.8 min on 32 vCPUs (Intel Xeon).", "Our DFT code, r²SCAN single point with band energies (76 atoms, 24 k-points, bands at 4 k-points): 12 s on 16 vCPUs (AMD EPYC).", "Our DFT code, r²SCAN DFPT Γ-point phonons, permittivity and Born charges with their ground state (76 atoms, 18 k-points, further k-points of its own for the field's response): 9.7 min on 16 vCPUs (Intel Xeon).", "pydefect, finite-size charge corrections, 31 runs: 2 to 4 s each on 4 vCPUs, summing to 76 s.", "Its runs, timed or not, include those on the perfect crystal, and the semilocal search for the defect's structures."]}}